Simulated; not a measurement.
{"formula": "CsVBr3", "space_group": "P6_3/mmc", "property": "band gap and magnetic moments under pressure", "method": {"name": "r²SCAN+U+rVV10 (U = 1 eV on V), from cells of slightly less and more volume with the shape and atoms relaxed, at 0 K", "program": "dft", "known_error": "In our tests of r²SCAN on nine mostly stiff crystals without moments, the gap's dE/d ln V was on average 1.0 eV from the measured one and its dE/dP 7 meV per GPa, though a soft crystal's error per GPa can be many times that, and those tests say nothing of a magnet's slopes."}, "notes": ["The remaining notes are on the crystal's structure and ground state.", "In our tests on five chlorides and bromides, the gap in r²SCAN with a U was up to 1.5 eV too narrow.", "r²SCAN+U+rVV10 can choose the wrong magnetic order, or give one to a crystal that really has none."], "caution": "Some of these results are doubtful; see the notes after them.", "values": {"gap_slope_with_pressure_meV_per_GPa": -27.9, "gap_slope_with_log_volume_eV": 0.55, "least_direct_gap_slope_with_log_volume_eV": 0.55, "log_moment_slope_with_log_volume": 0.08, "hydrostatic_bulk_modulus_GPa": 19.6}, "structure": {"cell": {"a": 7.534, "c": 6.305}, "sites": [["Cs", "2c", "1/3", "2/3", 0.25], ["V", "2a", 0, 0, 0], ["Br", "6h", 0.8374, 0.6748, 0.25]], "relaxed_in": "r²SCAN+U+rVV10 (U = 1 eV on V)", "starting_structure": "a measured one from the Crystallography Open Database"}, "ground_state": {"method": "r²SCAN+U+rVV10", "program": "dft", "energy_above_hull_meV_per_atom": 0, "band_gap_eV": 3.13, "magnetic_order": "antiferromagnetic"}, "notes_on_the_results": {"notes": ["With 2% less and more volume (steps of 0.02 in ln V), and the shape and atoms relaxed, in the same magnetic order, the pressure changes by +0.42 and −0.37 GPa, which is a bulk modulus of 19.6 GPa. Each 1% of volume changes a by 0.36% and c by 0.28%.", "The r²SCAN+U+rVV10 gap changes by −11 meV when squeezed and by +11 meV when stretched, so dE/d ln V is 0.55 eV and dE/dP is −27.9 meV per GPa.", "The gap stays direct, so the least direct gap has nearly the same slope.", "The integral of the spin density's size, which is 0.62 μB per atom, changes by −0.16% when squeezed and by +0.15% when stretched, so d ln m/d ln V is 0.08.", "A slope of under 1 eV in the volume is within the method's error, so even its sign is unsure."]}, "run_times": {"this_property": ["r²SCAN+U+rVV10 relaxation in a fixed cell, 6 runs (20 atoms, 64 k-points, spin-polarised): from 20 s (1 step) to 33 s (3 steps) on 16 vCPUs (AMD EPYC), summing to 2.7 min.", "r²SCAN+U+rVV10 single point with band energies, 3 runs (20 atoms, 64 k-points, bands at 33 k-points, spin-polarised): 27 to 30 s each on 16 vCPUs (AMD EPYC), summing to 86 s.", "Together these used 66 vCPU-minutes."]}}